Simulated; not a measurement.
{"formula": "Mg5Al2", "space_group": "C2/m", "property": "relaxed structure and formation energy", "method": {"name": "r²SCAN", "program": "dft", "known_error": "On alloys and other crystals with few anions or none in our tests, it missed measured formation enthalpies by 0.05 eV per atom and volumes by 1.5% on average. Its competing phases and elements may have used any of our builds. Put on one zero, their energies agreed within 0.13 meV per atom in nine of ten, but about one magnetic run in fifty ended in another state."}, "notes": ["A learned potential took the relaxation's first steps, and DFT finished it. No distortion of lower symmetry was looked for, except any that an order of spins or orbitals brings, so the crystal may be unstable against one.", "The hull is built from a list of measured and predicted phases of these elements, in the same method. Most of those were relaxed by a learned potential and then loosely by DFT, which in a few left the potential's cell as it was.", "The states at the Fermi level are averaged over about 0.1 eV.", "A label such as Mg1 counts that element's sites, in the structure's order.", "The formation energy is relative to hcp Mg and fcc Al."], "values": {"formation_energy_eV_per_atom": 0.026, "energy_above_hull_meV_per_atom": 39, "cohesive_energy_eV_per_atom": 2.22, "band_gap_eV": 0.0, "states_at_fermi_level_per_eV_per_atom": 0.36, "unenhanced_sommerfeld_coefficient_mJ_per_K2_per_mol_of_atoms": 0.84, "density_g_per_cm3": 2.04, "volume_Å3_per_atom": 20.44, "magnetic_order": "none", "dimensions_of_bonding": 3, "is_polar": false, "nearest_neighbours_Å": {"Al–Al": 2.97, "Mg–Mg": 2.99}, "neighbours": {"Mg1": "8 Mg (2 at 3.05 and 6 at 3.07 Å) and 4 Al at 3.12 Å [cuboctahedron]", "Mg2": "7 Mg at 2.99 to 3.11 Å and 5 Al (2 at 3.03, 2 at 3.04 and 1 at 3.05 Å) [cuboctahedron]", "Mg3": "8 Mg at 3.05 to 3.09 Å and 4 Al (1 at 3.07, 2 at 3.09 and 1 at 3.13 Å) [cuboctahedron]", "Al": "1 Al at 2.97 Å and 11 Mg at 3.03 to 3.13 Å [cuboctahedron]"}, "lowest_mixture_of_other_formulas": [{"formula": "Mg3Al2", "space_group": "P4_132", "share_of_atoms": 0.714, "formation_energy_eV_per_atom": -0.018, "structure_is_from": "OQMD"}, {"formula": "Mg", "share_of_atoms": 0.286}], "energy_above_that_mixture_meV_per_atom": 39}, "structure": {"cell": {"a": 9.636, "b": 4.364, "c": 6.871, "beta": 97.9}, "sites": [["Mg", "2a", 0, 0, 0], ["Mg", "4i", 0.1397, 0, 0.4287], ["Mg", "4i", 0.286, 0, 0.8574], ["Al", "4i", 0.4286, 0, 0.2945]], "relaxed_in": "r²SCAN", "before_relaxation": {"source": "a calculated one from the Alexandria database", "space_group": "C2/m", "cell": {"a": 9.864, "b": 4.357, "c": 6.851, "beta": 97.57}, "sites": [["Mg", "2a", 0, 0, 0], ["Mg", "4i", 0.1401, 0, 0.4297], ["Mg", "4i", 0.2856, 0, 0.857], ["Al", "4i", 0.4263, 0, 0.2946]]}}, "notes_on_the_results": {"notes": ["Another structure of this formula, one built by analogy with a form of Mg₅Ga₂, in space group Ibam, lies 5 meV per atom below the crystal. That structure has a formation energy of 0.021 eV per atom and 21.2 Å³ per atom, and is listed with 14 atoms in its primitive cell. On its own mesh of k-points, that structure's gap is zero in r²SCAN.", "No lower state came from starting with parallel or opposed spins."]}, "run_times": {"relaxation_and_ground_state": ["The learned potential PET-MAD, first guess at the structure, which DFT may not use (7 atoms): 15 s on 4 vCPUs (AMD EPYC).", "r²SCAN single point, 6 runs (7 atoms): from 6 s (240 k-points, light settings) to 26 s (240 k-points, spin-polarised, light settings) on 4 vCPUs (Intel Xeon), summing to 77 s.", "r²SCAN single point, 5 runs: from 4 s to 10 s (both of those: 14 atoms, 120 k-points, spin-polarised, light settings) on 16 vCPUs, summing to 34 s.", "r²SCAN relaxation, 2 runs (7 atoms): 6 s (288 k-points, 5 steps) and 13 s (756 k-points, 4 steps) on 16 vCPUs (AMD EPYC).", "r²SCAN single point with band energies (7 atoms, 320 k-points, bands at 424 k-points): 5 s on 16 vCPUs (AMD EPYC).", "Together these used 22 vCPU-minutes."]}}